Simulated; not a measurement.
{"formula": "ScHfZnIn", "space_group": "P4mm", "property": "orbital make-up of the electronic states", "method": {"name": "r²SCAN, with Löwdin's projections of the states", "program": "our DFT code", "known_error": "In our tests on 61 crystals, our DFT code and VASP agreed within 0.05 eV on a centre and 1 point on a share nine times in ten, but another choice of orbitals often changes a share by 10 to 60% of itself, and typically moves a centre by 0.1 eV, or by 0.3 for an early metal's d and 0.7 for a metal's p."}, "notes": ["Our DFT code projects the states on free atoms' orbitals, made orthogonal by Löwdin's method, and our own script averages over energy, so counts and shares are approximate.", "A shell's centre is the mean energy of the middle 80% of its filled states, over all its element's atoms, and its marks are the means around their 10% and 90% points. Its count includes its share of the bonds, so a formally empty shell has one too.", "In our tests against measurement (in arXiv:1505.05245 and arXiv:2007.11150), r²SCAN put the d states of Zn and Cd 1.6 to 3.2 eV too high.", "Energies are from the Fermi level, and states are counted down to −17 eV. A shell may have gaps between its marks, so its centre is a mean and needn't be a level. Weight in a distant band can pull a mark far out, and the centre too.", "Densities of states are of both spins, and are converged to about 5%, except beside narrow peaks and in dips. Those at the Fermi level are averaged over about 0.1 eV, so beside a steep edge they take in its tail.", "The rest of the states lies in shells that aren't named, such as most elements' outer s, or in no orbital, as between the atoms. Most metals' empty p shells aren't projected on, so their neighbours' counts and shares take in part of that weight.", "The d shell of Sc is wide enough to take in part of the neighbours' states, so its weight in the filled states and at the Fermi level can be too high.", "These states are calculated without spin–orbit coupling, which would split Hf 5d and In 5p."], "caution": "The crystal's structure or ground state is in some doubt; see the notes after the results.", "structure": {"cell": {"a": 3.163, "c": 7.942}, "sites": [["Sc", "1a", 0, 0, 0], ["Hf", "1a", 0, 0, 0.4574], ["Zn", "1b", 0.5, 0.5, 0.233], ["In", "1b", 0.5, 0.5, 0.7294]], "relaxed_in": "r²SCAN", "starting_structure": "a calculated one from the Alexandria database"}, "values": {"filled_shells": {"Sc 3d": {"electrons_per_atom": 2.0, "centre_eV": -1.59, "lower_mark_eV": -4.8, "upper_mark_eV": -0.3}, "Hf 5d": {"electrons_per_atom": 3.4, "centre_eV": -1.91, "lower_mark_eV": -5.4, "upper_mark_eV": -0.4}, "Zn 3d": {"electrons_per_atom": 9.9, "centre_eV": -7.35, "lower_mark_eV": -7.5, "upper_mark_eV": -7.2}, "In 5s": {"electrons_per_atom": 1.1, "centre_eV": -6.27, "lower_mark_eV": -8.7, "upper_mark_eV": -3.0}, "In 5p": {"electrons_per_atom": 2.5, "centre_eV": -2.98, "lower_mark_eV": -6.9, "upper_mark_eV": -0.9}}, "states_at_the_fermi_level_per_eV_per_atom": 0.46, "mean_states_per_eV_per_atom_in_ranges_from_the_fermi_level": {"−1.5 to 0 eV": 0.62, "−0.3 to 0 eV": 0.47, "0 to 0.3 eV": 0.65, "0 to 1.5 eV": 0.69}, "shares_at_the_fermi_level_percent": {"Hf 5d": 42, "Sc 3d": 40, "In 5p": 5, "Zn 3d": 1, "the rest": 12}, "states_at_the_fermi_level_per_eV_per_atom_of_its_element": {"Sc 3d": 0.73, "Hf 5d": 0.77, "Zn 3d": 0.009, "In 5s": 0.008, "In 5p": 0.1}}, "ground_state": {"method": "r²SCAN", "program": "our DFT code", "energy_above_hull_meV_per_atom": 65, "magnetic_order": "ferromagnetic", "kind_of_order_is_decided_in_this_method": false}, "notes_on_the_results": {"notes": ["Within 1.5 eV of the Fermi level the density of states, per eV and atom and averaged over about 0.1 eV, is highest (0.96) at −0.75 eV. It stays above half of that from −1.18 to −0.18 eV. Within 1.5 eV of the Fermi level it is lowest (0.42) at −0.10 eV.", "The remaining notes are on the crystal's structure and ground state.", "The magnetic order is undecided, since the lowest states are too close to rank with confidence. DFT often gives a metal weak moments that the real one lacks, so this one's may not be real."]}, "run_times": {"this_property": ["Our DFT code, r²SCAN single point with density of states (4 atoms, 605 k-points, 3,969-point k-mesh for the density of states, spin-polarised): 21 s on 16 vCPUs (AMD EPYC)."]}}